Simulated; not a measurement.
{"formula": "Y2OTe2", "space_group": "Ibam", "property": "refractive index and optical absorption", "method": {"name": "r²SCAN+rVV10 by independent particles, moved to HSE06's gap, without excitons, local fields, phonons or spin–orbit coupling", "program": "dft", "known_error": "In our tests on 54 crystals with direct gaps over 1.2 eV, it missed the refractive index measured below the gap by 3% on average, while Abbe numbers were about a quarter too high, and absorption near the edge was often only half the measured."}, "notes": ["If p, d or f levels of Te form a band edge, spin–orbit coupling mixes them, which can brighten a weak or forbidden transition, though not one that parity forbids, and can shrink the spread between polarisations.", "Coordinates of k are in the reciprocal axes of the conventional cell.", "The remaining notes are on the crystal's structure and ground state.", "With spin–orbit coupling a gap in r²SCAN+rVV10 is usually too narrow, so it needn't be nearer the real one than the gap without."], "caution": "Some of these results are doubtful; see the notes after them.", "structure": {"cell": {"a": 7.088, "b": 11.799, "c": 5.929}, "sites": [["Y", "8j", 0.1898, 0.0936, 0], ["O", "4a", 0, 0, 0.25], ["Te", "8j", 0.146, 0.354, 0]], "relaxed_in": "r²SCAN+rVV10", "starting_structure": "a calculated one from the Alexandria database"}, "values": {"refractive_index_at_long_wavelengths": 2.85, "electronic_permittivity": 8.15, "refractive_index_at_589_nm": 3.53, "refractive_index_at_589_nm_by_polarisation": {"along a": 3.07, "along b": 4.22, "along c": 3.3}, "birefringence_at_long_wavelengths": 0.21, "birefringence_at_589_nm": 1.143, "abbe_number": null, "onset_of_direct_absorption_at_1_per_μm_eV": 2.05, "onset_above_band_gap_eV": 1.51, "onset_of_direct_absorption_at_10_per_μm_eV": 2.59, "direct_absorption_at_589_nm_per_μm": 6.4, "efficiency_of_an_ideal_solar_cell_0.5_μm_thick_by_direct_absorption_percent": 3.3}, "ground_state": {"method": "r²SCAN+rVV10", "program": "dft", "energy_above_hull_meV_per_atom": 102, "magnetic_order": "none"}, "notes_on_the_results": {"notes": ["Every transition is moved up by 0.40 eV, which makes the least direct gap 1.52 eV, as in HSE06. The band gap in HSE06 is 0.53 eV, and without phonons nothing is absorbed between the two.", "The transition across r²SCAN+rVV10's least direct gap, at the zone-boundary point k = (0, 1, 0), is weak: its Kane energy 2|p|²/m is 0.03 eV, as a mean over polarisations (0.08 along a, 0.00 along b and 0.00 along c). The first transition at that point whose mean Kane energy is 1 eV or more lies 0.98 eV higher.", "Direct absorption that is under 1 per μm, but can still matter in a thick piece, begins at the least direct gap of 1.52 eV.", "Some polarisation reaches 1 per μm at 2.03 eV, and at 2.41 eV all of them do, a spread of 0.38 eV. By axis, it is first reached at 2.41 eV along a, 2.04 eV along b and 2.03 eV along c.", "Up to 9 eV, the mean ε₂, smoothed by 0.1 eV, has a peak of 13 at 4.7 eV.", "Light of 589 nm lies above the direct gap, so the index there is the real part of a complex one, which we haven't tested and which can change fast with the wavelength. The mean index rises by 0.1905 from 656 to 486 nm, for an Abbe number of 13.2, which doesn't count, since the crystal absorbs at or near those wavelengths.", "The mean indices, the absorption, its onsets and the efficiency are from n and k averaged over the three principal polarisations, whose permittivities are the eigenvalues of the complex tensor. The electronic permittivity is the mean of those eigenvalues in the static limit, and so needn't be the mean index squared. At 589 nm the three polarisations have indices of 3.07, 3.30 and 4.22, and coefficients 4πk/λ of 0.29, 3.1 and 16 per μm. Where the polarisations differ much, a real film or powder can be far from their mean, depending on its grains' size and orientation.", "Sunlight (AM1.5G) offers 65.6 mA/cm² above the band gap of 0.53 eV, of which a film 500 nm thick on a mirror, with no reflection at its front, absorbs 15.3 by direct transitions. With only the radiative loss of a perfect absorber with that gap, a film's efficiency would be 3.3%. With so indirect a gap a real film also absorbs with a phonon's help, as silicon does, and could be far more efficient.", "Spin–orbit coupling, which is left out, narrows the least direct gap by 0.08 eV, and may move the onsets by as much. A solar cell's efficiency could be far from this one.", "The onsets share the error of HSE06's gap. In our tests on 27 semiconductors to which it gave under 1 eV, HSE06 missed the measured gap by 0.2 eV on average.", "The remaining notes are on the crystal's structure and ground state.", "In r²SCAN+rVV10, a gap as narrow as this crystal's is often half the real one, or less."]}, "run_times": {"this_property": ["HSE06 single point with band energies (10 atoms, 75 k-points, bands at 1 k-point): 17 s on 16 vCPUs (AMD EPYC).", "r²SCAN+rVV10 single point with independent-particle optics (10 atoms, 135 k-points, 126 bands, k·p interpolation between the k-points): 98 s on 4 vCPUs (Intel Xeon).", "r²SCAN+rVV10 single point with independent-particle optics (10 atoms, 135 k-points, 1 k-point for the optics, 36 empty bands): 41 s on 4 vCPUs (Intel Xeon).", "Together these used 14 vCPU-minutes."]}}